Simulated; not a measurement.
{"formula": "Zn2Ga", "space_group": "Cmcm", "property": "Bader charges", "method": {"name": "r²SCAN, with Bader's analysis of the density", "program": "our DFT code", "known_error": "In our tests on over 100 crystals, our DFT code's and VASP's mean charges of an element differed by 0.01 e in the median, and by about 0.3 e at most, in perchlorates, where our DFT code's match a calculation with all the electrons."}, "notes": ["A Bader charge is not an oxidation state: in a salt it's usually smaller, and in an alloy it also counts how the atoms share the space.", "Our own script averages the atoms' charges, and gives any maximum of the density on a bond between two like atoms of a non-metal or metalloid to those atoms.", "Electrons between the atoms, as in an electride, count as an atom's unless the density has a maximum there."], "caution": "The crystal's structure or ground state is in some doubt; see the notes after the results.", "values": {"mean_charges_e": {"Zn": 0.04, "Ga": -0.08}, "mean_basin_volumes_Å3": {"Zn": 15.2, "Ga": 17.0}}, "structure": {"cell": {"a": 2.819, "b": 13.288, "c": 5.052}, "sites": [["Zn", "4c", 0, 0.0459, 0.25], ["Zn", "4c", 0, 0.3839, 0.25], ["Ga", "4c", 0, 0.7154, 0.25]], "relaxed_in": "r²SCAN", "starting_structure": "a calculated one from the Alexandria database"}, "ground_state": {"method": "r²SCAN", "program": "our DFT code", "energy_above_hull_meV_per_atom": 95, "magnetic_order": "none"}, "notes_on_the_results": {"notes": ["The remaining notes are on the crystal's structure and ground state.", "Another structure of this formula, one from Alexandria in space group P-3m1, lies 29 meV per atom below the crystal."]}, "run_times": {"this_property": ["Our DFT code, r²SCAN single point with Bader charges (6 atoms, 960 k-points): 34 s on 4 vCPUs (Intel Xeon)."]}}